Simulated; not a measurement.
{"formula": "RuIn3", "space_group": "P4_2/mnm", "property": "relaxed structure and ground state", "method": {"name": "revPBE", "program": "dft", "in_general": "The crystal is relaxed with density functional theory in a plane-wave PAW code, using revPBE, a GGA functional, with spin. DFT starts from a learned potential's guess (PET-MAD or PET-OMat) where that lies near the starting structure, and from the starting structure too where the guess goes far. A few collinear magnetic orders are tried wherever a moment survives, and the relaxation keeps the starting symmetry unless such an order lowers it. All this is at 0 K, for perfectly ordered crystals, without zero-point energy, spin–orbit coupling, a Hubbard U or long-range dispersion forces."}, "structure": {"cell": {"a": 7.132, "c": 7.417}, "sites": [["Ru", "4f", 0.1553, 0.1553, 0], ["In", "4c", 0, 0.5, 0], ["In", "8j", 0.344, 0.344, 0.2633]], "relaxed_in": "revPBE", "starting_structure": "a calculated one from the Materials Project", "before_relaxation": {"space_group": "P4_2/mnm", "cell": {"a": 7.029, "c": 7.314}, "sites": [["Ru", "4f", 0.1559, 0.1559, 0], ["In", "4c", 0, 0.5, 0], ["In", "8j", 0.3447, 0.3447, 0.2635]]}}, "values": {"volume_Å3_per_atom": 23.58, "density_g_per_cm3": 7.84, "formation_energy_eV_per_atom": -0.135, "band_gap_eV": 0.28, "least_direct_gap_eV": 0.62, "magnetic_order": "none"}, "notes_on_the_results": {"notes": ["Relaxed RuIn₃: space group P4_2/mnm, 16 atoms in the primitive cell, 23.58 Å³ per atom, 7.84 g/cm³", "Neighbours: Ru has 8 In (2 at 2.70, 2 at 2.73 and 4 at 2.83 Å) and 1 Ru at 3.13 Å. In1 has 2 Ru at 2.70 Å (180° apart) and 8 In (4 at 3.22 and 4 at 3.33 Å). In2 has 3 Ru (1 at 2.73 and 2 at 2.83 Å) and 6 In at 3.15 to 3.51 Å.", "Formation energy: −0.135 eV per atom, from hcp Ru (space group P6_3/mmc) and tetragonal In (space group I4/mmm).", "Magnetism: no moments survive from a start with parallel spins.", "Band gap (revPBE): 0.28 eV, indirect, from a point near k = (0.45, 0.45, 0.5) to a point near k = (0, 0, 0.37). The least direct gap is 0.62 eV, at a point near k = (0.43, 0.43, 0). Here k is in the reciprocal axes of the conventional cell."]}, "run_times": {"this_calculation": ["revPBE single point, 3 runs (16 atoms): from 11 s (36 k-points, spin-polarised) to 14 s (128 k-points) on 4 vCPUs (AMD EPYC), summing to 36 s.", "revPBE relaxation (16 atoms, 48 k-points, 5 steps): 16 s on 4 vCPUs (AMD EPYC).", "revPBE single point with band energies, 4 runs (16 atoms, 54 k-points): from 7 s (bands at 13 k-points) to 16 s (bands at 44 k-points) on 4 vCPUs (AMD EPYC), summing to 48 s.", "Together these used 6.7 vCPU-minutes."]}}